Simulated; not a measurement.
{"formula": "NaAg5Cl8", "space_group": "I-4", "property": "Bader charges", "method": {"name": "r²SCAN+rVV10, with Bader's analysis of the density", "program": "our DFT code", "known_error": "In our tests on over 100 crystals, our DFT code's and VASP's mean charges of an element differed by 0.01 e in the median, and by about 0.3 e at most, in perchlorates, where our DFT code's match a calculation with all the electrons."}, "notes": ["Sites are numbered by element in the order of the structure's list, and are given only where an element's atoms differ by 0.05 e or more.", "A Bader charge is not an oxidation state: in a salt it's usually smaller, and in an alloy it also counts how the atoms share the space.", "Our own script averages the atoms' charges, and gives any maximum of the density on a bond between two like atoms of a non-metal or metalloid to those atoms.", "Electrons between the atoms, as in an electride, count as an atom's unless the density has a maximum there."], "caution": "The crystal's structure or ground state is in some doubt; see the notes after the results.", "structure": {"cell": {"a": 8.662, "c": 7.938}, "sites": [["Na", "2a", 0, 0, 0], ["Ag", "2c", 0, 0.5, 0.25], ["Ag", "8g", 0.1998, 0.2534, 0.6249], ["Cl", "8g", 0.0364, 0.2112, 0.3414], ["Cl", "8g", 0.0435, 0.2922, 0.9079]], "relaxed_in": "r²SCAN+rVV10", "starting_structure": "a calculated one from the Alexandria database"}, "values": {"mean_charges_e": {"Na": 0.88, "Ag": 0.72, "Cl": -0.56}, "charges_of_unlike_sites_e": {"Ag1": 0.66, "Ag2": 0.74}, "mean_basin_volumes_Å3": {"Na": 8.9, "Ag": 17.9, "Cl": 24.9}}, "ground_state": {"method": "r²SCAN+rVV10", "program": "our DFT code", "energy_above_hull_meV_per_atom": 28, "magnetic_order": "none"}, "notes_on_the_results": {"notes": ["The remaining notes are on the crystal's structure and ground state.", "The crystal's relaxation moved far from the starting structure.", "The ground state's Fermi level lies about 0.3 eV below a gap of about 2.6 eV, with 2 holes between them for every 14 atoms.", "By the formula's charges, there are holes on its Ag or its anions, which r²SCAN+rVV10 may spread too far. So the real crystal may have moments or a gap, as most other salts with such holes do in our calculations."]}, "run_times": {"this_property": ["Our DFT code, r²SCAN+rVV10 single point with Bader charges (14 atoms, 288 k-points): 34 s on 16 vCPUs (Intel Xeon)."]}}